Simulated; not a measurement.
{"formula": "Na2CuHgF6", "space_group": "P2_1/c", "property": "magnetic ground state among collinear orders", "method": {"name": "r²SCAN+U (U = 3 eV on Cu)", "program": "dft", "known_error": "It can choose the wrong order, or give one to a crystal that really has none, and on three antiferromagnets of divalent Cu in our tests, r²SCAN with a U made the strongest coupling 1.3 to 1.9 times the measured one. Its competing phases and elements may have used any of our builds. Put on one zero, their energies agreed within 0.13 meV per atom in nine of ten, but about one magnetic run in fifty ended in another state."}, "notes": ["The moments are spins alone, and a site's is that within a sphere whose radius is about 0.4 of its atom's shortest bond.", "A label such as F1 counts that element's sites, in the structure's order.", "The values with spin–orbit coupling rest on a further run, with no atom moved and the spins started along c. All the others leave it out.", "In our tests on five chlorides and bromides, the gap in r²SCAN with a U was up to 1.5 eV too narrow. We have tested no fluoride, whose gap may be several eV too narrow."], "caution": "Some of these results are doubtful; see the notes after them.", "structure": {"cell": {"a": 5.661, "b": 5.724, "c": 9.574, "beta": 120.61}, "sites": [["Na", "4e", 0.202, 0.066, 0.7271], ["Cu", "2a", 0, 0, 0], ["Hg", "2d", 0.5, 0, 0.5], ["F", "4e", 0.0942, 0.2122, 0.4406], ["F", "4e", 0.1828, 0.6705, 0.4111], ["F", "4e", 0.4055, 0.0741, 0.2585]], "relaxed_in": "r²SCAN+U (U = 3 eV on Cu)", "starting_structure": "a calculated one from the Alexandria database"}, "values": {"magnetic_order": "antiferromagnetic", "kind_of_order_is_decided_in_this_method": false, "net_moment_μB_per_formula_unit": 0.0, "site_moments_μB": {"Cu": [0.79, -0.79], "F1": [0.05, -0.05], "F2": [0.05, -0.05]}, "with_spin_orbit": {"sizes_of_spin_moments_μB": {"Cu": 0.79}}, "without_it_on_the_same_k_points": {"sizes_of_spin_moments_μB": {"Cu": 0.79}}, "list_of_orders": [{"order": "the ground state's order (spins opposed in half of the Cu–Cu pairs at 5.58 Å, all at 5.66 Å and all at 5.72 Å)", "energy_meV_per_magnetic_atom": -0.3}, {"order": "spins opposed in half of the Cu–Cu pairs at 5.58 Å, none at 5.66 Å and all at 5.72 Å", "energy_meV_per_magnetic_atom": -0.3}, {"order": "parallel spins", "energy_meV_per_magnetic_atom": 0}, {"order": "spins opposed in none of the Cu–Cu pairs at 5.58 Å, all at 5.66 Å and none at 5.72 Å", "energy_meV_per_magnetic_atom": 0.1}, {"order": "spins opposed in all of the Cu–Cu pairs at 5.58 Å, all at 5.66 Å and none at 5.72 Å", "energy_meV_per_magnetic_atom": 0.1}]}, "ground_state": {"method": "r²SCAN+U", "program": "dft", "energy_above_hull_meV_per_atom": 29}, "notes_on_the_results": {"notes": ["By their coarse meshes of k-points, the list's energies can be several meV off.", "The lowest orders that were compared lie within 1 meV per magnetic atom of each other, so in this method the crystal would order only below about 10 K, if at all, unless other pairs of spins couple more strongly.", "The magnetic order is undecided, since the lowest states are too close to rank with confidence. One of them has a net moment of 1.0 μB per formula unit, and the values are for another. Spins are opposed in half of the Cu–Cu pairs at 5.58 Å and in all at 5.66 Å. The spins form alternating (1 1 −1) layers, 4.0 Å apart.", "This is the lowest state found from nine collinear starts. The list's distances and energies, per Cu, are from rougher runs with fewer k-points, on the structure relaxed from parallel spins. With the full k-points, and relaxed only where that promised a gain, this state lies 0.3 meV per Cu below parallel spins. Relaxing this order promised next to no gain, so its structure is the one to which the parallel start relaxed. In the rougher runs, an opposed order at +0.1 meV per Cu has a gap in r²SCAN+U that is 0.10 eV wider than parallel spins'. The list leaves out further states, from +0.1 up.", "The electrons with a U may settle in several states, and this is the lowest that a search found in this cell."]}}